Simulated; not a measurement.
{"formula": "RuSb", "space_group": "Pnma", "property": "phonon spectrum", "method": {"name": "harmonic phonons by finite displacements in r²SCAN", "program": "The DFT code for the forces and phonopy 4.13 for the interpolation, with our own scripts for the force constants and sums", "known_error": "In our tests on crystals that r²SCAN makes metals without moments, the entropy at 298 K was typically 2% from the measured one and at worst 13% too low (13 crystals), the highest optical frequency at Γ, without any longitudinal shift, typically 4% and at worst 14% (14), and the zone's boundary wasn't tested."}, "notes": ["The force constants are from frozen waves at 9 distinct wavevectors, on a superlattice that is at least 14 Å across.", "The electrons are smeared by 0.15 eV, which weakens any anomaly that comes from the Fermi surface.", "The sums over the modes are given whether or not the crystal survives to each temperature, and leave out anharmonicity, thermal expansion and the electrons' part.", "The k-points can move a metal's low modes far: in our tests a denser mesh raised one by half in one metal, and made a large imaginary one real in another.", "An instability that the Fermi surface causes between the calculated wavevectors could be missed, as could a weak one to a uniform strain.", "The Debye temperature is that of a Debye spectrum with the same mean frequency, and can lie far from the usual one, which rests on the sound waves.", "The dispersion's lines are in the reciprocal axes of the conventional cell, and run from Γ up to the wave that doubles the primitive cell. A point with * is interpolated, which is least sure for the lowest branches, and can make a real mode imaginary.", "Wavevectors q are in the reciprocal axes of the conventional cell.", "The values leave out spin–orbit coupling."], "values": {"has_imaginary_modes": false, "highest_frequency_cm-1": 239, "optical_frequencies_at_gamma_cm-1": [84, 111, 123, 125, 126, 128, 138, 144, 159, 162, 166, 176, 176, 192, 201, 201, 203, 205, 206, 232, 236], "frequencies_at_zone_boundary_cm-1": {"q = (0, 1/2, 1/2)": [41, 41, 58, 58, 113, 113, 122, 122, 137, 137, 147, 147, 151, 151, 166, 166, 195, 195, 205, 205, 212, 212, 238, 238], "q = (1/2, 1/2, 0)": [55, 55, 55, 55, 121, 121, 121, 121, 147, 147, 147, 147, 163, 163, 163, 163, 200, 200, 200, 200, 219, 219, 219, 219], "q = (0, 1/2, 0)": [57, 57, 87, 87, 107, 107, 113, 113, 123, 123, 143, 143, 162, 162, 180, 180, 199, 199, 203, 203, 214, 214, 239, 239], "q = (0, 0, 1/2)": [59, 59, 71, 71, 104, 104, 138, 138, 139, 139, 149, 149, 163, 163, 169, 169, 190, 190, 203, 203, 213, 213, 234, 234], "q = (1/2, 1/2, 1/2)": [63, 63, 63, 63, 114, 114, 114, 114, 135, 135, 135, 135, 171, 171, 171, 171, 202, 202, 202, 202, 216, 216, 216, 216], "q = (1/2, 0, 1/2)": [70, 70, 93, 93, 100, 100, 108, 108, 151, 151, 162, 162, 178, 178, 185, 185, 187, 187, 190, 190, 213, 213, 216, 216], "q = (1/2, 0, 0)": [81, 81, 88, 88, 112, 112, 112, 112, 134, 134, 147, 147, 172, 172, 185, 185, 186, 186, 194, 194, 211, 211, 217, 217]}, "dispersion_cm-1": {"(ζ, 0, 0)": {"ζ = 0": [0, 0, 0, 84, 111, 123, 125, 126, 128, 138, 144, 159, 162, 166, 176, 176, 192, 201, 201, 203, 205, 206, 232, 236], "ζ = 1/8*": [20, 25, 38, 86, 111, 118, 124, 125, 134, 135, 141, 160, 165, 167, 176, 178, 189, 199, 202, 204, 205, 205, 231, 234], "ζ = 1/4*": [41, 48, 73, 92, 110, 113, 116, 119, 133, 141, 141, 157, 170, 171, 173, 181, 182, 196, 202, 202, 203, 209, 226, 228], "ζ = 3/8*": [61, 69, 97, 101, 103, 107, 111, 115, 123, 146, 146, 156, 162, 177, 178, 179, 188, 191, 195, 199, 206, 212, 219, 222], "ζ = 1/2": [81, 81, 88, 88, 112, 112, 112, 112, 134, 134, 147, 147, 172, 172, 185, 185, 186, 186, 194, 194, 211, 211, 217, 217]}, "(0, ζ, 0)": {"ζ = 0": [0, 0, 0, 84, 111, 123, 125, 126, 128, 138, 144, 159, 162, 166, 176, 176, 192, 201, 201, 203, 205, 206, 232, 236], "ζ = 1/8*": [27, 33, 43, 83, 113, 116, 118, 122, 123, 138, 143, 158, 160, 168, 174, 182, 193, 198, 200, 206, 206, 207, 233, 237], "ζ = 1/4*": [50, 64, 75, 84, 100, 101, 109, 122, 123, 138, 138, 151, 154, 171, 172, 185, 192, 199, 201, 208, 208, 208, 235, 238], "ζ = 3/8*": [56, 78, 85, 86, 92, 95, 104, 123, 129, 136, 138, 140, 152, 172, 174, 184, 192, 200, 206, 207, 210, 212, 237, 239], "ζ = 1/2": [57, 57, 87, 87, 107, 107, 113, 113, 123, 123, 143, 143, 162, 162, 180, 180, 199, 199, 203, 203, 214, 214, 239, 239]}, "(0, 0, ζ)": {"ζ = 0": [0, 0, 0, 84, 111, 123, 125, 126, 128, 138, 144, 159, 162, 166, 176, 176, 192, 201, 201, 203, 205, 206, 232, 236], "ζ = 1/8*": [16, 19, 28, 82, 110, 120, 127, 130, 130, 138, 144, 160, 162, 164, 174, 175, 191, 201, 202, 204, 205, 207, 232, 236], "ζ = 1/4*": [32, 37, 54, 77, 102, 127, 127, 133, 135, 137, 143, 160, 161, 164, 171, 174, 188, 199, 202, 204, 209, 210, 233, 236], "ζ = 3/8*": [46, 55, 69, 76, 92, 121, 136, 136, 136, 140, 141, 157, 161, 166, 167, 172, 187, 194, 203, 204, 212, 212, 233, 235], "ζ = 1/2": [59, 59, 71, 71, 104, 104, 138, 138, 139, 139, 149, 149, 163, 163, 169, 169, 190, 190, 203, 203, 213, 213, 234, 234]}}, "density_of_states": {"bin_width_cm-1": 20, "percent_of_modes": [0, 1, 5, 7, 5, 11, 12, 12, 13, 11, 16, 7]}, "mean_frequency_cm-1": 151, "mean_frequency_by_element_cm-1": {"Ru": 154, "Sb": 149}, "debye_temperature_of_the_mean_frequency_K": 290, "widest_gap_cm-1": 0, "zero_point_energy_meV_per_atom": 28.1, "vibrational_free_energy_meV_per_atom": {"50 K": 28, "100 K": 23, "200 K": 3, "298 K": -28, "600 K": -169, "1000 K": -414}, "vibrational_entropy_J_per_K_mol_atoms": {"50 K": 3.7, "100 K": 12.2, "200 K": 26.1, "298 K": 35.4, "600 K": 52.4, "1000 K": 65.0}, "isochoric_heat_capacity_J_per_K_mol_atoms": {"50 K": 7.7, "100 K": 16.9, "200 K": 22.4, "298 K": 23.7, "600 K": 24.6, "1000 K": 24.8}, "isochoric_specific_heat_at_298_K_J_per_g_K": 0.213, "mean_on_site_force_constant_N_per_m": {"Ru": 158, "Sb": 177}, "rms_displacement_along_one_axis_at_298_K_Å": {"Ru": 0.079, "Sb": 0.074}, "rms_displacement_along_one_axis_at_0_K_Å": {"Ru": 0.036, "Sb": 0.034}, "rms_displacement_by_axis_at_298_K_Å": {"Ru": {"a": 0.067, "b": 0.092, "c": 0.074}, "Sb": {"a": 0.077, "b": 0.071, "c": 0.075}}}, "measured": ["Measured: Debye temperature 212 K (calorimetric)."], "structure": {"cell": {"a": 5.884, "b": 3.808, "c": 6.606}, "sites": [["Ru", "4c", 0.0049, 0.25, 0.2077], ["Sb", "4c", 0.2007, 0.25, 0.5819]], "relaxed_in": "r²SCAN", "starting_structure": "a measured one from the Crystallography Open Database"}, "ground_state": {"method": "r²SCAN", "program": "dft", "energy_above_hull_meV_per_atom": 65, "magnetic_order": "none"}, "notes_on_the_results": {"notes": ["The zone's boundary is listed only where a wave doubles the cell. The softest mode there has 54% of its kinetic energy on Ru and 46% on Sb. Ru moves furthest.", "The spectrum has no gap wider than 6 cm⁻¹."]}, "run_times": {"this_property": ["r²SCAN single point (8 atoms, 720 k-points): 46 s on 4 vCPUs (Intel Xeon).", "r²SCAN single point, 44 runs: from 14 s (8 atoms, 720 k-points) to 6.4 min (32 atoms, 180 k-points) on 16 vCPUs, summing to 69 min.", "phonopy, phonon spectrum and thermal properties from given force constants (8 atoms): 1 s on 4 vCPUs (AMD EPYC).", "phonopy, phonon density of states from given force constants (8 atoms): 1 s on 4 vCPUs (AMD EPYC).", "phonopy, phonon dispersion from given force constants (8 atoms): 1 s on 4 vCPUs (AMD EPYC).", "Together these used 18 vCPU-hours."]}}